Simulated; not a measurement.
{"property": "adsorption energy", "adsorbate": "B2H6", "adsorbate_name": "diborane", "adsorbate_formula": "H6B2", "surface": "bare wurtzite ZnO(10-10)", "series": ["Adsorption of B2H6 on the bare nonpolar faces of hexagonal semiconductors, changing the compound", "Adsorption of B2H6 on bare oxides, changing the oxide", "Adsorption of B2H6 on wurtzite ZnO(10-10), changing how the surface is ended"], "definition": "The energy of the slab with one adsorbate, less those of the relaxed clean slab and the free adsorbate, so that a negative one means binding. It has no zero-point, thermal or spin–orbit term.", "method": "Plane-wave PAW DFT, with a dipole correction and Gaussian smearing of 0.01 eV, extrapolated to none. r²SCAN+rVV10 relaxed the slabs at a cutoff of 570 eV with the Γ point. rev-vdW-DF2, RPBE-D3, HSE06-D3 and ωB97M-V are self-consistent single points on those structures, at 510 eV (570 for ωB97M-V). D3 is the dftd3 library's, with zero damping for RPBE and Becke–Johnson damping for HSE06. The free adsorbate is in a box, at Γ. The DFT code's cutoffs are the middle of a smooth edge, and its single points have its search for lower electronic states. The slab's runs have no spin, and that with the adsorbate was tested for a magnetic state.", "slab": "The slab was cut from the bulk crystal, with 4 bilayers, of which the lowest 2 are held. Its back is bare and relaxed. Its cell has 64 Zn and 64 O, and one adsorbate on one side, which is 0.75 per nm².", "search": "The learned potential PET-MAD with D3 proposed poses from 80 starts and 48 further moves, and a second search proposed other sites for a product. DFT took a few steps in 13 trials, and went on to relax 5. The search was for the whole molecule, and didn't look for its reactions, whose products may lie much lower. Starts were put in contact, so a barrier may lie between the gas and a structure here.", "known_errors": "Against 25 measured energies of small molecules on bare MgO, TiO₂ and ZnO, r²SCAN+rVV10 passed our check. It missed them by 0.12 eV on average (20% of their mean), always binding too strongly, and changes between like cases by 0.08 eV (23%). The other methods' errors in the energies were 9% in rev-vdW-DF2, 17% in RPBE-D3, 24% in HSE06-D3 and 19% in ωB97M-V. None of those adsorbates had B, so this case counts as unchecked. In 76 adsorptions of molecules on silicon and, less often, its oxide and nitride, mostly weak ones, the mean differences from our values corrected to CCSD(T) were 8% (0.05 eV) for r²SCAN+rVV10, 10% for rev-vdW-DF2, 12% for ωB97M-V, 15% for RPBE-D3 and 17% for HSE06-D3. In 70 random cases, two searches that were at least as thorough as this one differed by over 0.05 eV in five (by up to 1.2 eV, or about 50%), and in a sixth only one of them found a minimum with the molecule whole. So a lower structure is missed in a few per cent or more. In 25 cases, 1.3 to 2 times the area moved the energy by 0.02 eV on average (1%), and 0.19 at most. In 27 cases on nine crystalline faces, a slab half as thick again moved it by 0.01 eV on average (1%) and 0.08 at most, but on rutile TiO₂(110) the thickness moved it by up to 0.3 eV (12%).", "adsorption_energy_eV": {"r²SCAN+rVV10": -0.73, "rev-vdW-DF2": -0.62, "RPBE-D3": -0.71, "HSE06-D3": -0.68, "ωB97M-V": -0.66}, "agreement": "The 5 functionals agree on the sign. They span 0.11 eV, or 15% of r²SCAN+rVV10's value.", "lower_product_from_another_start": {"about": "So in r²SCAN+rVV10 the whole adsorbate is at best metastable. The barrier to this wasn't calculated and may be high, and other products may lie lower.", "binding": "1 of its B is bonded to 1 O of the surface; 1 of its H is bonded to 1 Zn of the surface; 1 of its B is bonded to 1 Zn of the surface. It has rearranged. Within the adsorbate 1 B–H bond opened.", "energy_from_the_same_zero_eV": {"r²SCAN+rVV10": -1.77, "rev-vdW-DF2": -1.56, "RPBE-D3": -1.72, "HSE06-D3": -1.82, "ωB97M-V": -1.8}}, "log10_of_the_desorption_rate_per_s": {"about": "Only an estimate, which takes the binding energy for the barrier. Its prefactor of 1e15 per second is assumed, and could be off by two or three powers of ten. Each 0.1 eV of error in the energy is about another, and r²SCAN+rVV10 mostly binds too strongly, so the true rate is probably higher, and may lie outside the range. A reaction may come first.", "150 °C": {"r²SCAN+rVV10": 6, "range_over_the_functionals": [6, 8]}, "300 °C": {"r²SCAN+rVV10": 9, "range_over_the_functionals": [9, 10]}}, "in_r²SCAN+rVV10": {"geometry": {"about": "A bond here is a distance within 0.4 Å of the sum of two covalent radii, or 0.3 Å with H, and a partial one within about 0.7 Å.", "binding": "Its H is near enough to the surface's Zn for a long or partial bond.", "bonds_to_the_surface": {"adsorbate H (which had bonds to 1 B) to surface Zn (which had bonds to 3 O)": {"ang": [1.99], "bond_index_ICOBI": [0.03]}}, "height_of_its_lowest_B_over_the_outermost_O_ang": 2.28, "its_most_changed_bonds_free_and_adsorbed_ang": {"B–H": [[1.188, 1.208], [1.188, 1.208], [1.313, 1.32], [1.313, 1.32]]}, "largest_move_in_the_slab_but_for_H_ang": {"Zn": 0.13}, "shortest_distance_to_its_periodic_images_ang": 8.96}, "parts_of_the_energy_eV": {"straining_the_slab": 0.09, "straining_the_adsorbate": 0.03, "joining_the_two_in_those_shapes": -0.85}, "rVV10's_term_within_the_whole_eV": -0.22, "bader_charges_e": {"net_on_the_adsorbate's_atoms": 0.05, "at_its_closest_bonds_before_and_after": {"adsorbate H (which had bonds to 1 B)": [-0.61, -0.62], "surface Zn (which had bonds to 3 O)": [1.25, 1.25]}}, "dipole_of_the_free_adsorbate_debye": 0.0, "shift_of_the_vacuum_level_on_adsorption_eV": -0.34, "other_relaxed_structures": [{"binding": "Its H is near enough to the surface's Zn for a long or partial bond.", "closest_bonds": ["adsorbate H (which had bonds to 1 B) to surface Zn (which had bonds to 3 O), 2.00 Å"], "energy_from_the_same_zero_eV": -0.69}], "structure": {"about": "In Å, from the slab's nearest atom, with z along the outward normal.", "cell_ang": [[12.903, 0.0, 0.0], [0.0, 10.392, 0.0], [0.0, 0.0, 30.0]], "adsorbate": ["B -0.73 -1.60 2.51", "H -0.16 -0.78 1.83", "H -1.59 -0.93 3.25", "H -0.09 -2.32 3.20", "B -2.46 -1.60 2.51", "H -3.09 -2.32 3.20", "H -1.59 -2.30 1.81", "H -3.03 -0.78 1.83"], "nearest_atoms_of_the_slab": ["Zn 0.00 0.00 0.00", "Zn -3.19 0.00 0.00", "O -0.02 -3.32 0.23", "O -3.17 -3.32 0.23", "Zn -1.60 -2.73 -0.70", "O -1.60 -0.77 -0.77", "O 0.01 1.84 0.22", "O -3.20 1.84 0.22", "O 1.62 -0.77 -0.72", "O -4.81 -0.77 -0.72", "Zn 1.62 -2.73 -0.58", "Zn -4.81 -2.73 -0.58", "Zn 0.01 -5.14 -0.13", "Zn -3.20 -5.14 -0.13"]}}, "orbital_levels_from_the_vacuum_eV": {"about": "A thin slab's edges differ from a thick crystal's, and may be those of either face. An empty level within 1.2 eV of the vacuum is left out.", "r²SCAN+rVV10": {"clean_slab_over_the_whole_zone": {"highest_filled": -5.9, "lowest_empty": -4.64}, "free_adsorbate": {"highest_filled": -8.14, "lowest_empty": -1.6}, "with_the_adsorbate_on_the_mesh": {"highest_filled": -5.57, "lowest_empty": -4.28, "shares_of_those_on_the_adsorbate": [0.0, 0.01]}}, "HSE06": {"clean_slab_over_the_whole_zone": {"highest_filled": -6.7, "lowest_empty": -4.16}, "free_adsorbate": {"highest_filled": -8.85, "lowest_empty": -1.37}, "with_the_adsorbate_on_the_mesh": {"highest_filled": -6.39, "lowest_empty": -3.81, "shares_of_those_on_the_adsorbate": [0.0, 0.01]}}}, "runs_below": "They are those on the slab with its adsorbate, and any that ran out of memory. The references' had like inputs, and are left out with their warnings. The first steps were stopped after six on purpose, which the DFT code can call a failure.", "run_times": ["search for poses with the learned potential PET-MAD-S 1.6.0 and D3 (136 atoms): 1,161 s on 16 vCPUs (AMD EPYC).", "r²SCAN+rVV10 first steps from several poses in the DFT code, 4 runs (136 atoms): 156 to 467 s each on 8 vCPUs (AMD EPYC, Intel Xeon).", "r²SCAN+rVV10 relaxation, 3 runs (136 atoms): 92 to 247 s each on 8 vCPUs (AMD EPYC, Intel Xeon).", "relaxations with a learned potential, and not DFT (136 atoms): 31 s on one shared H100.", "r²SCAN+rVV10 single point, 2 runs (136 atoms): 116 to 290 s each on 8 vCPUs (AMD EPYC).", "run in the DFT code that needed more memory, 3 runs: 238 to 1,580 s each on 8 vCPUs (AMD EPYC, Intel Xeon).", "r²SCAN+rVV10 single point (136 atoms): 150 s on 16 vCPUs (AMD EPYC).", "rev-vdW-DF2 and RPBE single points, 2 runs (136 atoms): 69 to 108 s each on 8 vCPUs (Intel Xeon).", "HSE06 single point, 2 runs (136 atoms): 582 to 950 s each on 8 vCPUs (AMD EPYC, Intel Xeon).", "ωB97M-V single point, 2 runs (136 atoms): 762 to 970 s each on 16 vCPUs (AMD EPYC, Intel Xeon)."]}